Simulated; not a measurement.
{"formula": "BiNiIrO6", "space_group": "P4_2nm", "property": "lattice thermal conductivity", "of": {"temperature_K": 600}, "method": {"name": "the phonons' Boltzmann equation with three-phonon, four-phonon and isotope scattering but none by spins, and wave-like tunnelling between branches, on forces from r²SCAN+U", "program": "The DFT code, phono3py 4.13 and FourPhonon 1.3, with our own scripts for the force constants", "known_error": "In our test of r²SCAN near 300 K on 44 crystals that are bonded in three dimensions, it lay typically 13% above single crystals' measured values and 50% above polycrystals', and one in ten was off by a factor of 2. None of those was a metal or a magnet, or held hydrogen."}, "notes": ["The crystal is taken as perfectly ordered, and any mixing of its elements on one kind of site, as in a solid solution, would usually lower the conductivity, and greatly if their masses differ widely.", "The conductivity is a mean over directions, for the perfect lattice as it is at 0 K, whether or not that survives to this temperature.", "The force constants were fitted to the forces in 40 randomly displaced supercells, with Born charges found by perturbation theory with PBEsol+U, on the crystal as relaxed in that, with a U of 2.5 eV on Ir and 6.2 eV on Ni.", "The forces are those of the antiferromagnetic state that was calculated, at 0 K. Heat that the spins carry is left out, and so is their scattering of phonons. That scattering would lower the lattice's part, above all where the spins are disordered. In our test at 300 K, MnF₂, MnO and MnTe, and NiO and Fe₂O₃ with a U, came out at 0.7 to 1.4 times their measured conductivities, but Cr₂O₃ at 3.4 times.", "The strongest bonds set the cubic forces' share, which says little of a loosely held atom.", "The carriers' medians are weighted by the heat that each mode carries, and that of the free path needn't be the product of the other two. These medians follow whichever modes still carry the heat, so more scattering can raise them.", "Branches are counted from the lowest at each wavevector.", "The phonons' mesh has 405 wavevectors, and a listed mode's share of the heat is that of all its equivalent wavevectors together. The modes nearest Γ also stand for the longer waves that the mesh misses, so their shares, and those of the lowest frequencies, depend on the mesh.", "Tunnelling between branches is in the conductivity, and is left out of the shares of the heat and of the medians.", "The heat capacity and the diffusivity too are the vibrations' alone.", "Wavevectors q are in the reciprocal axes of the conventional cell.", "The vibrations are calculated without spin–orbit coupling, which can shift them with such heavy atoms.", "The remaining notes are on the crystal's structure and ground state.", "The magnetic orders were compared without spin–orbit coupling, which is strong on Ir, and can change which is lowest.", "r²SCAN+U can choose the wrong magnetic order, or give one to a crystal that really has none."], "caution": "The crystal's structure or ground state is in some doubt; see the notes after the results.", "structure": {"cell": {"a": 4.68, "c": 9.576}, "sites": [["Bi", "2a", 0, 0, 0], ["Ni", "2a", 0, 0, 0.3307], ["Ir", "2a", 0, 0, 0.6668], ["O", "4c", 0.18, 0.18, 0.503], ["O", "4c", 0.1938, 0.1938, 0.8176], ["O", "4c", 0.2079, 0.2079, 0.171]], "relaxed_in": "r²SCAN+U (U = 2.4 eV on Ni)", "starting_structure": "a calculated one from the Alexandria database"}, "values": {"conductivity_W_per_m_K": 5.2, "conductivity_by_axis_W_per_m_K": {"a": 5.0, "b": 5.0, "c": 5.5}, "isotopically_pure_conductivity_W_per_m_K": 5.2, "conductivity_in_100_nm_grains_W_per_m_K": 3.7, "conductivity_by_axis_within_one_100_nm_grain_W_per_m_K": {"a": 3.8, "b": 3.8, "c": 3.6}, "frequency_below_which_heat_is_carried_in_100_nm_grains_cm-1": {"50%": 75, "90%": 162}, "percent_of_heat_by_the_lowest_three_branches_in_100_nm_grains": 60, "lattice_thermal_diffusivity_mm2_per_s": 1.6, "isochoric_heat_capacity_MJ_per_m3_K": 3.29, "heat_carriers": {"median_free_path_nm": 31, "median_speed_km_per_s": 2.9, "median_lifetime_ps": 8.4, "percent_of_heat_capacity_that_carries_half_the_heat": 0.79}, "frequency_below_which_heat_is_carried_cm-1": {"50%": 62, "90%": 134}, "percent_of_heat_by_frequency_cm-1": {"0 to 40": 25, "40 to 60": 24, "60 to 80": 17, "80 to 100": 13, "100 to 120": 8, "120 to 140": 4, "140 to 160": 2, "160 to 180": 2, "180 to 200": 1, "over 200": 4}, "percent_of_heat_by_branch": {"1": 29, "2": 20, "3": 19, "4": 6, "5": 11, "6": 3, "7 to 54": 13}, "modes_that_carry_the_most_heat": [{"branch": 3, "at": "q = (1/9, 0, 1/5)", "equivalent_wavevectors": 8, "frequency_cm-1": 59, "speed_km_per_s": 5.6, "lifetime_ps": 12, "percent_of_heat": 4.7}, {"branch": 1, "at": "q = (1/9, 0, 0)", "equivalent_wavevectors": 4, "frequency_cm-1": 24, "speed_km_per_s": 3.0, "lifetime_ps": 67, "percent_of_heat": 4.7}, {"branch": 3, "at": "q = (0, 0, 1/5)", "equivalent_wavevectors": 2, "frequency_cm-1": 46, "speed_km_per_s": 6.5, "lifetime_ps": 26, "percent_of_heat": 3.5}, {"branch": 1, "at": "q = (1/9, 0, 1/5)", "equivalent_wavevectors": 8, "frequency_cm-1": 31, "speed_km_per_s": 2.9, "lifetime_ps": 29, "percent_of_heat": 3.1}, {"branch": 3, "at": "q = (1/9, 0, 0)", "equivalent_wavevectors": 4, "frequency_cm-1": 38, "speed_km_per_s": 4.7, "lifetime_ps": 16, "percent_of_heat": 2.8}, {"branch": 5, "at": "q = (1/9, 0, 2/5)", "equivalent_wavevectors": 8, "frequency_cm-1": 95, "speed_km_per_s": 5.3, "lifetime_ps": 8.8, "percent_of_heat": 2.4}, {"branch": 2, "at": "q = (0, 0, 1/5)", "equivalent_wavevectors": 2, "frequency_cm-1": 21, "speed_km_per_s": 3.0, "lifetime_ps": 79, "percent_of_heat": 2.3}, {"branch": 1, "at": "q = (0, 0, 1/5)", "equivalent_wavevectors": 2, "frequency_cm-1": 21, "speed_km_per_s": 3.0, "lifetime_ps": 79, "percent_of_heat": 2.3}], "heat_capacity_weighted_anharmonic_linewidth_percent_of_frequency": 2.9, "cubic_forces_at_classical_thermal_displacements_percent_of_harmonic": 19, "four_phonon_percent_of_heat_carrying_phonons_scattering": 9, "tunnelling_percent_of_conductivity": 7}, "ground_state": {"method": "r²SCAN+U", "program": "dft", "energy_above_hull_meV_per_atom": 9, "magnetic_order": "antiferromagnetic"}, "notes_on_the_results": {"notes": ["The conductivity would be 10% higher without four-phonon scattering, and unchanged in the relaxation-time approximation.", "Our own correction for the longest sound waves, which phono3py's mesh samples poorly, gives 13% of the conductivity.", "The grains' walls are taken to scatter every phonon. The conductivity in grains includes 0.34 W/(m K) of tunnelling, which was calculated again with the walls' scattering added to the modes' widths. The values by axis within one grain include tunnelling.", "Tunnelling isn't calculated again for the mean values without four-phonon scattering and with one isotope of each element, but is held at 0.34 W/(m K).", "By the fitted force constants, the lowest optical mode at Γ is 73 cm⁻¹, moving the atoms mostly perpendicular to c, with 76% of its kinetic energy on Bi and 17% on Ir; and the lowest mode of the waves that double the cell, at Z, is 47 cm⁻¹, moving the atoms mostly perpendicular to c, with 53% of its kinetic energy on Bi, 29% on Ir and 11% on O. A mode can be low because its atoms are heavy, so these shares needn't show which atom is held most loosely.", "A separate calculation of its harmonic spectrum, by frozen waves, found no imaginary mode at its own wavevectors.", "The remaining notes are on the crystal's structure and ground state.", "The ground state's band edges weren't searched for again with spin–orbit coupling, so its gap with that may be too wide.", "The crystal has moments on Ir, which has no U, and in our tests on such compounds the gap in r²SCAN+U was typically a third of HSE06's."]}, "run_times": {"this_property": ["Drawing of randomly displaced supercells: 4 s on 4 vCPUs (AMD EPYC).", "r²SCAN+U single point, 42 runs (spin-polarised): from 2.8 min (108 atoms, 18 k-points) to 11 min (108 atoms, 48 k-points) on 16 vCPUs (AMD EPYC), summing to 4.5 h.", "r²SCAN+U single point, 2 runs (180 atoms, 48 k-points, spin-polarised): 14 to 16 min each on 32 vCPUs (AMD EPYC).", "PBEsol+U single point, 6 runs (36 atoms, 32 k-points, spin-polarised): 21 to 46 s each on 4 vCPUs (AMD EPYC), summing to 3.1 min.", "PBEsol+U single point, 2 runs (36 atoms, spin-polarised): 19 s (100 k-points) and 21 s (128 k-points) on 16 vCPUs (AMD EPYC).", "PBEsol+U search for the lowest filling of the orbitals (36 atoms, 9 k-points, spin-polarised, light settings): 63 s on 4 vCPUs (AMD EPYC).", "PBEsol+U relaxation (36 atoms, 75 k-points, spin-polarised, 5 steps): 30 s on 16 vCPUs (AMD EPYC).", "PBEsol+U single point with band energies, 2 runs (36 atoms, 100 k-points, spin-polarised): 26 s (bands at 10 k-points) and 41 s (bands at 34 k-points) on 16 vCPUs (AMD EPYC).", "PBEsol+U DFPT permittivity and Born charges with their ground state (36 atoms, 100 k-points, further k-points of its own for the field's response, spin-polarised): 5.0 min on 16 vCPUs (AMD EPYC).", "phono3py and FourPhonon, phonon Boltzmann transport with three-phonon scattering and randomly sampled four-phonon processes, after a fit of force constants to given forces (18 atoms, 405 three-phonon q-points): 2.7 min on 16 vCPUs (AMD EPYC).", "Together these used 91 vCPU-hours."]}}